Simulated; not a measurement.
{"formula": "Nb2MoB6", "space_group": "P6/mmm", "property": "Bader charges", "method": {"name": "r²SCAN, with Bader's analysis of the density", "program": "our DFT code", "known_error": "In our tests on over 100 crystals, our DFT code's and VASP's mean charges of an element differed by 0.01 e in the median, and by about 0.3 e at most, in perchlorates, where our DFT code's match a calculation with all the electrons."}, "notes": ["A Bader charge is not an oxidation state: in a salt it's usually smaller, and in an alloy it also counts how the atoms share the space.", "Our own script averages the atoms' charges, and gives any maximum of the density on a bond between two like atoms of a non-metal or metalloid to those atoms.", "Electrons between the atoms, as in an electride, count as an atom's unless the density has a maximum there."], "caution": "The crystal's structure or ground state is in some doubt; see the notes after the results.", "values": {"mean_charges_e": {"Nb": 1.44, "Mo": 0.96, "B": -0.64}, "mean_basin_volumes_Å3": {"Nb": 11.3, "Mo": 12.1, "B": 7.8}}, "structure": {"cell": {"a": 5.314, "c": 3.343}, "sites": [["Nb", "2c", "1/3", "2/3", 0], ["Mo", "1a", 0, 0, 0], ["B", "6k", 0.3316, 0, 0.5]], "relaxed_in": "r²SCAN", "starting_structure": "a calculated one from the Alexandria database"}, "ground_state": {"method": "r²SCAN", "program": "our DFT code", "energy_above_hull_meV_per_atom": 70, "magnetic_order": "antiferromagnetic", "kind_of_order_is_decided_in_this_method": false}, "notes_on_the_results": {"notes": ["The remaining notes are on the crystal's structure and ground state.", "The magnetic order is undecided, since the lowest states are too close to rank with confidence. DFT often gives a metal weak moments that the real one lacks, so this one's may not be real."]}, "run_times": {"this_property": ["Our DFT code, r²SCAN single point with Bader charges (18 atoms, 750 k-points, spin-polarised): 37 s on 16 vCPUs (AMD EPYC)."]}}